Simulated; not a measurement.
{"subject": "A step of wet etching: the Zn–O bond of Zn(OH)(H₂O)₂–OGa(OH)₂(H₂O), attacked in water by oxalic acid, with 3 further water molecules", "context": "The cluster is a free molecule that stands for one site of an oxide of In, Ga, Zn or Sn, such as IGZO or ITO, with no lattice to hold it. A metal starts with at most four neighbours here, fewer than it has in many solids, and so may react far more easily than its film. Its levels include its uptake of water, which is taken to be fast, so they aren't like for like with a nonmetal's. It can take up only the case's own few waters, which it shares with any second metal, so it may still have too few. The etchant is met in oxalic acid. Clusters and etchants are crossed systematically, so this needn't be a workable etch, and one step's rate isn't a film's etch rate.", "cluster_smiles": "[OH][Ga]([OH])(<-[OH2])[O:2][Zn:1]([OH])(<-[OH2])<-[OH2]", "etchant_smiles": "[OH:3]C(=O)C(O)=O", "numbered_atoms": "1 is the centre, 2 leaves it, and 3 or an atom like it attacks. Protons on N, O, S and halogens are free to move, so the names are of the starting forms.", "total_charge": 0, "method": {"search": "A learned potential (OrbMol-v2), with a correction for the solvent that we fitted to DFT, searched at random for the complexes, intermediates and saddles, with protons passing directly or by way of the other molecules. It kept only paths on which the named etchant breaks the named bond, though a water may bind the centre too, and which leave the cluster's other bonds whole. So an attack by another of the molecules, on another bond or on a capping group may be faster. It also left out structures with a further bridge to a metal, which can be much lower. Most of that search ran on a quicker network that we taught to copy the potential, which then refined the lowest. A second search tried more of the waters on each metal, and other ways of sharing them and their protons, at the minima and saddles of the likelier paths, and a third did so again at those that then seemed to decide the barrier. DFT converged those that seemed clearly lower, and ωB97M-V chose among them. B3LYP-D4 binds each of a metal's ligands about 10 kJ/mol more weakly than ωB97M-V. That, and its liking for H₃O⁺, were then allowed for in choosing those forms, the paths and the side wells. All structures are closed shells, so no path by way of radicals, or of the solid's own electrons and holes, was searched.", "structures_and_vibrations": "B3LYP-D4 in PySCF, in a C-PCM continuum of water with SMD's radii (but at least 2 Å for metals), then converged the lowest candidates, followed each saddle downhill to both its ends by relaxations in short steps, and gave the vibrations, by differences of its forces. Its basis is def2-SVP on H to F, and def2-TZVP on heavier atoms without the main groups' f functions, with diffuse functions on N, chalcogens and halogens. Every structure, vibration and energy here is from DFT or beyond. ", "energies": "Final energies are single points by PySCF, in the def2-TZVPD basis with density fitting, in SMD's continuum of water at 25 °C, with SMD18's radii for Br and I and at least 2 Å for each metal. Elements past Kr have def2's scalar-relativistic core potentials, and there is no other relativity, no spin–orbit coupling and no counterpoise correction. The second continuum is C-PCM, with 1.2 times the van der Waals radii (1.32 Å for H, and at least 2.4 Å for metals) and no surface tensions. The values in a vacuum are on the same structures. There most ions with two or more negative charges don't bind their last electrons, which only the basis holds in. CCSD(T) is a composite estimate of its basis limit in a vacuum, with ωB97M-V's solvation energy added: Hartree–Fock in quadruple zeta, MP2's correlation extrapolated from triple and quadruple zeta (both by PySCF), and Psi4's DLPNO-CCSD(T) less its local MP2 in triple zeta, with its normal cut-offs, but for a tight one on pairs and looser ones on triples. The bases are jun-cc-pV(n+d)Z for H, B to F and Al to Cl, cc-pwCVnZ for the d block, and aug-cc-pwCVnZ less its highest diffuse shell for the heavier p block, with core potentials from Cu on. The d block's outer cores and the heavier p block's d shells are correlated, and other cores are frozen. On 14 small reactions of ours, the local approximation was 0.014 eV (0.6% of their mean size) from canonical CCSD(T) on average, and at most 0.04 eV (3%), and bound every complex a little too weakly.", "charges_and_bond_orders": "Charges, Wiberg's bond orders (both in intrinsic atomic orbitals) and frontier levels are ωB97M-V's in SMD. Atoms are numbered by their lines in that point's own structure, and angles are in degrees.", "free_energies": "A free energy adds to each method's energy the zero-point and thermal terms of a rigid rotor and harmonic oscillator, with Grimme's free-rotor entropy for soft modes, at 1 mol/L. Each state is the lowest arrangement that was found for it, with no symmetry number or entropy of conformers, so values are for one bond. Changes of conformer and of hydrogen bonds, the moves of protons away from an intermediate's centre or within the reactants' and products' complexes, and a metal's uptake of water are all taken to be fast.", "barriers_and_rates": "The barrier is the largest rise in free energy along the path, from the separate reactants, their complex, or any intermediate that is reached before that rise's top. B3LYP-D4, with estimated thermal terms, judges which minima off the path are so reached. But where such a minimum seemed deep enough to raise the barrier, and its way in lay within about 30 kJ/mol of that top, ωB97M-V at 25 °C settles it for all methods. Every method's barrier is along the path that is lowest by ωB97M-V, which needn't be its own lowest. Rates are Eyring's, with no tunnelling or recrossing. The continuum is that of pure water at 25 °C at every temperature, which is a rough stand-in for a hot or concentrated bath, and its own entropy is counted in the energy. Bringing molecules together costs a gas's entropy here, so a barrier from the separate reactants probably grows too fast with temperature, by roughly 15 kJ/mol in 100 K, and these rates give no reliable activation energy."}, "known_errors": "These calculations missed their check against measurements, in every method. On 31 measured rates of molecules in water, ωB97M-V's barriers are 13 kJ/mol (17%) off on average, which is over a hundredfold in rate. It orders 49 of 53 clearly different pairs of molecules' rates rightly, but its differences are about as far off as the measured ones are large. Against 19 etch rates of Si, Ge and their compounds, each taken as one site's barrier, it's 27 kJ/mol (30%) off, and orders only 16 of 21 clear pairs rightly, so it doesn't predict selectivities. Its 22 activation energies are 30 kJ/mol (51%) too low on average. No molecule tested an oxidation, fluoride's attack on Si, or any bond of Si or Ge but Si–O, and nothing tested HfO₂, ZrO₂, a low-k film or any III–V compound but AlN. For metals, ωB97M-V's barriers are 15 kJ/mol (29%) too low on average for eight exchanges on dissolved Al and Ga. Against nine etch rates of metals' oxides they are 44 (54%) too low, and order only 8 of 14 clear pairs rightly. In our own tests, three new searches in place of the one, with an earlier and less thorough way of following them up, moved 102 barriers by 4 kJ/mol (6%) on average, 13 of them by over 10, and by at most 26. Converging and vibrating the structures again in a triple-zeta basis on every atom moved 21 smaller cases' barriers by 1.2 kJ/mol (1.4%) on average, and by at most 4. The forces leave out the grid's response. Adding it, on a finer grid, moved 34 structures' free energies by 0.3 kJ/mol on average (0.4% of a typical barrier), and by at most 3.", "separate_reactants": {"about": "The zero of every level is the cluster alone at 1 mol/L, and the etchant together with its waters at 1 mol/L, each in the continuum. The cluster's form has OH(Ga) and OH(Ga)(Zn) in place of the named form's O(Ga)(Zn) and OH₂(Ga), since none was found that is clearly lower by ωB97M-V. Its metal has taken up no more water there, so the other levels include any that it then binds.", "cluster": {"centre": "Zn2", "centre's_charge": 1.56, "centre's_neighbours": [{"atoms": "Zn2–O5", "group": "OH(Ga), which leaves", "length_ang": 2.011, "bond_order": 0.14, "charge": -0.97, "hydrogen_bonds_accepted": 0}, {"atoms": "Zn2–O1", "group": "OH", "length_ang": 1.886, "bond_order": 0.29, "charge": -1.19, "hydrogen_bonds_accepted": 0, "angle_from_the_leaving_atom": 126}, {"atoms": "Zn2–O3", "group": "OH₂", "length_ang": 2.064, "bond_order": 0.13, "charge": -0.84, "hydrogen_bonds_accepted": 0, "angle_from_the_leaving_atom": 96}, {"atoms": "Zn2–O4", "group": "OH₂", "length_ang": 2.059, "bond_order": 0.12, "charge": -0.85, "hydrogen_bonds_accepted": 0, "angle_from_the_leaving_atom": 97}], "highest_filled_eV": -10.347, "lowest_empty_eV": 0.293}, "etchant_with_its_waters": {"molecules": "C₂H₂O₄ + 3 H₂O", "highest_filled_eV": -10.812, "imaginary_modes_counted_as_real_per_cm": ["71i"]}}, "mechanism": "binding first: the metal takes a new group, beside its waters or in place of one, and the bond breaks afterwards", "lowest_path_found": [{"point": "the reactants' complex", "molecules": "GaZnH₁₄O₉⁺ + C₂HO₄⁻ + H₂O", "free_energy_at_25_C_kJ_per_mol": {"ωB97M-V": -67.0, "PBE0-D3(BJ)": -62.0, "r²SCAN-D4": -73.1, "LC-ωPBE-D3(BJ)": -58.5, "ωB97M-V in C-PCM": -67.4}, "energy_without_thermal_terms_by_ωB97M-V_kJ_per_mol": -134.4, "centre": "Zn6", "centre's_charge": 1.57, "centre's_neighbours": [{"atoms": "Zn6–O5", "group": "OH(Ga), which leaves", "length_ang": 2.086, "bond_order": 0.13, "charge": -0.95, "hydrogen_bonds_accepted": 0}, {"atoms": "Zn6–O7", "group": "OH₂", "length_ang": 2.188, "bond_order": 0.1, "charge": -0.8, "hydrogen_bonds_accepted": 0, "angle_from_the_leaving_atom": 88}, {"atoms": "Zn6–O8", "group": "OH₂", "length_ang": 2.138, "bond_order": 0.11, "charge": -0.83, "hydrogen_bonds_accepted": 0, "angle_from_the_leaving_atom": 93}, {"atoms": "Zn6–O9", "group": "OH₂", "length_ang": 2.1, "bond_order": 0.12, "charge": -0.85, "hydrogen_bonds_accepted": 0, "angle_from_the_leaving_atom": 95}, {"atoms": "Zn6–O16", "group": "OH₂", "length_ang": 2.175, "bond_order": 0.1, "charge": -0.8, "hydrogen_bonds_accepted": 0, "angle_from_the_leaving_atom": 173}, {"atoms": "Zn6–O17", "group": "OH₂", "length_ang": 2.117, "bond_order": 0.12, "charge": -0.83, "hydrogen_bonds_accepted": 0, "angle_from_the_leaving_atom": 94}]}, {"point": "saddle 1", "what": "Between the two ends of its descents, Zn6–O12 forms.", "unstable_mode_per_cm": "54i", "that_mode_mostly_changes": ["Zn6–O12"], "free_energy_at_25_C_kJ_per_mol": {"ωB97M-V": -36.2, "PBE0-D3(BJ)": -35.0, "r²SCAN-D4": -42.6, "LC-ωPBE-D3(BJ)": -28.0, "ωB97M-V in C-PCM": -25.1}, "energy_without_thermal_terms_by_ωB97M-V_kJ_per_mol": -118.9, "centre": "Zn6", "centre's_charge": 1.57, "centre's_neighbours": [{"atoms": "Zn6–O5", "group": "OH(Ga), which leaves", "length_ang": 2.043, "bond_order": 0.14, "charge": -0.94, "hydrogen_bonds_accepted": 0}, {"atoms": "Zn6–O7", "group": "OH₂", "length_ang": 2.074, "bond_order": 0.14, "charge": -0.84, "hydrogen_bonds_accepted": 0, "angle_from_the_leaving_atom": 90}, {"atoms": "Zn6–O8", "group": "OH₂", "length_ang": 2.114, "bond_order": 0.13, "charge": -0.83, "hydrogen_bonds_accepted": 0, "angle_from_the_leaving_atom": 167}, {"atoms": "Zn6–O9", "group": "OH₂", "length_ang": 2.082, "bond_order": 0.12, "charge": -0.83, "hydrogen_bonds_accepted": 0, "angle_from_the_leaving_atom": 100}, {"atoms": "Zn6–O12", "group": "O(C)", "length_ang": 2.988, "bond_order": 0, "charge": -0.67, "hydrogen_bonds_accepted": 1, "angle_from_the_leaving_atom": 97}, {"atoms": "Zn6–O16", "group": "OH₂", "length_ang": 2.097, "bond_order": 0.13, "charge": -0.82, "hydrogen_bonds_accepted": 0, "angle_from_the_leaving_atom": 88}]}, {"point": "intermediate 1", "what": "an intermediate with the bond whole, and a new group other than water on the metal", "molecules": "GaZnC₂H₁₃O₁₂ + 2 H₂O", "free_energy_at_25_C_kJ_per_mol": {"ωB97M-V": -72.6, "PBE0-D3(BJ)": -64.1, "r²SCAN-D4": -77.0, "LC-ωPBE-D3(BJ)": -63.2, "ωB97M-V in C-PCM": -78.1}, "energy_without_thermal_terms_by_ωB97M-V_kJ_per_mol": -145.6, "centre": "Zn6", "centre's_charge": 1.56, "centre's_neighbours": [{"atoms": "Zn6–O5", "group": "OH(Ga), which leaves", "length_ang": 2.122, "bond_order": 0.11, "charge": -0.91, "hydrogen_bonds_accepted": 1}, {"atoms": "Zn6–O7", "group": "OH₂", "length_ang": 2.135, "bond_order": 0.12, "charge": -0.82, "hydrogen_bonds_accepted": 0, "angle_from_the_leaving_atom": 93}, {"atoms": "Zn6–O8", "group": "OH₂", "length_ang": 2.147, "bond_order": 0.11, "charge": -0.83, "hydrogen_bonds_accepted": 0, "angle_from_the_leaving_atom": 176}, {"atoms": "Zn6–O9", "group": "OH₂", "length_ang": 2.127, "bond_order": 0.11, "charge": -0.83, "hydrogen_bonds_accepted": 0, "angle_from_the_leaving_atom": 90}, {"atoms": "Zn6–O12", "group": "O(C)", "length_ang": 2.102, "bond_order": 0.11, "charge": -0.7, "hydrogen_bonds_accepted": 0, "angle_from_the_leaving_atom": 89}, {"atoms": "Zn6–O18", "group": "OH₂", "length_ang": 2.151, "bond_order": 0.11, "charge": -0.83, "hydrogen_bonds_accepted": 0, "angle_from_the_leaving_atom": 87}]}, {"point": "saddle 2", "what": "Between the two ends of its descents, Zn6–O14 forms.", "unstable_mode_per_cm": "39i", "that_mode_mostly_changes": ["Zn6–O14"], "free_energy_at_25_C_kJ_per_mol": {"ωB97M-V": -51.1, "PBE0-D3(BJ)": -50.2, "r²SCAN-D4": -55.7, "LC-ωPBE-D3(BJ)": -45.8, "ωB97M-V in C-PCM": -46.2}, "energy_without_thermal_terms_by_ωB97M-V_kJ_per_mol": -125.9, "centre": "Zn6", "centre's_charge": 1.57, "centre's_neighbours": [{"atoms": "Zn6–O5", "group": "OH(Ga), which leaves", "length_ang": 2.012, "bond_order": 0.15, "charge": -0.96, "hydrogen_bonds_accepted": 0}, {"atoms": "Zn6–O7", "group": "OH₂", "length_ang": 2.158, "bond_order": 0.1, "charge": -0.82, "hydrogen_bonds_accepted": 0, "angle_from_the_leaving_atom": 94}, {"atoms": "Zn6–O8", "group": "OH₂", "length_ang": 2.066, "bond_order": 0.13, "charge": -0.84, "hydrogen_bonds_accepted": 0, "angle_from_the_leaving_atom": 103}, {"atoms": "Zn6–O9", "group": "OH₂", "length_ang": 2.163, "bond_order": 0.1, "charge": -0.82, "hydrogen_bonds_accepted": 0, "angle_from_the_leaving_atom": 90}, {"atoms": "Zn6–O10", "group": "O(C)", "length_ang": 2.008, "bond_order": 0.17, "charge": -0.78, "hydrogen_bonds_accepted": 0, "angle_from_the_leaving_atom": 140}, {"atoms": "Zn6–O14", "group": "O(C)", "length_ang": 3.035, "bond_order": 0, "charge": -0.67, "hydrogen_bonds_accepted": 1, "angle_from_the_leaving_atom": 75}], "other_imaginary_modes_counted_as_real_per_cm": ["22i"]}, {"point": "intermediate 2", "what": "an intermediate with the bond whole, and a new group other than water on the metal", "molecules": "GaZnC₂H₁₁O₁₁ + 3 H₂O", "free_energy_at_25_C_kJ_per_mol": {"ωB97M-V": -75.1, "PBE0-D3(BJ)": -71.0, "r²SCAN-D4": -76.4, "LC-ωPBE-D3(BJ)": -67.5, "ωB97M-V in C-PCM": -67.5}, "energy_without_thermal_terms_by_ωB97M-V_kJ_per_mol": -148.0, "centre": "Zn6", "centre's_charge": 1.56, "centre's_neighbours": [{"atoms": "Zn6–O5", "group": "OH(Ga), which leaves", "length_ang": 2.117, "bond_order": 0.12, "charge": -0.92, "hydrogen_bonds_accepted": 1}, {"atoms": "Zn6–O7", "group": "OH₂", "length_ang": 2.185, "bond_order": 0.1, "charge": -0.82, "hydrogen_bonds_accepted": 0, "angle_from_the_leaving_atom": 92}, {"atoms": "Zn6–O8", "group": "OH₂", "length_ang": 2.128, "bond_order": 0.12, "charge": -0.82, "hydrogen_bonds_accepted": 0, "angle_from_the_leaving_atom": 94}, {"atoms": "Zn6–O9", "group": "OH₂", "length_ang": 2.174, "bond_order": 0.1, "charge": -0.83, "hydrogen_bonds_accepted": 0, "angle_from_the_leaving_atom": 89}, {"atoms": "Zn6–O12", "group": "O(C)", "length_ang": 2.085, "bond_order": 0.13, "charge": -0.77, "hydrogen_bonds_accepted": 0, "angle_from_the_leaving_atom": 171}, {"atoms": "Zn6–O14", "group": "O(C)", "length_ang": 2.111, "bond_order": 0.1, "charge": -0.71, "hydrogen_bonds_accepted": 1, "angle_from_the_leaving_atom": 92}], "imaginary_modes_counted_as_real_per_cm": ["46i"]}, {"point": "saddle 3", "what": "Between the two ends of its descents, Zn6–O5 breaks.", "unstable_mode_per_cm": "89i", "that_mode_mostly_changes": ["O5–Zn6"], "free_energy_at_25_C_kJ_per_mol": {"ωB97M-V": -47.3, "PBE0-D3(BJ)": -45.7, "r²SCAN-D4": -49.5, "LC-ωPBE-D3(BJ)": -40.9, "ωB97M-V in C-PCM": -42.4}, "energy_without_thermal_terms_by_ωB97M-V_kJ_per_mol": -124.8, "centre": "Zn6", "centre's_charge": 1.57, "centre's_neighbours": [{"atoms": "Zn6–O5", "group": "OH(Ga), which leaves", "length_ang": 2.75, "bond_order": 0, "charge": -0.91, "hydrogen_bonds_accepted": 1}, {"atoms": "Zn6–O7", "group": "OH₂", "length_ang": 2.126, "bond_order": 0.12, "charge": -0.84, "hydrogen_bonds_accepted": 0, "angle_from_the_leaving_atom": 64}, {"atoms": "Zn6–O8", "group": "OH₂", "length_ang": 2.089, "bond_order": 0.13, "charge": -0.82, "hydrogen_bonds_accepted": 0, "angle_from_the_leaving_atom": 87}, {"atoms": "Zn6–O9", "group": "OH₂", "length_ang": 2.08, "bond_order": 0.14, "charge": -0.84, "hydrogen_bonds_accepted": 0, "angle_from_the_leaving_atom": 89}, {"atoms": "Zn6–O12", "group": "O(C)", "length_ang": 2.035, "bond_order": 0.14, "charge": -0.78, "hydrogen_bonds_accepted": 0, "angle_from_the_leaving_atom": 163}, {"atoms": "Zn6–O14", "group": "O(C)", "length_ang": 2.087, "bond_order": 0.11, "charge": -0.7, "hydrogen_bonds_accepted": 1, "angle_from_the_leaving_atom": 87}]}, {"point": "the products' complex", "molecules": "ZnC₂H₈O₈ + GaH₅O₄ + 2 H₂O", "free_energy_at_25_C_kJ_per_mol": {"ωB97M-V": -72.9, "PBE0-D3(BJ)": -68.4, "r²SCAN-D4": -75.1, "LC-ωPBE-D3(BJ)": -65.0, "ωB97M-V in C-PCM": -70.0}, "energy_without_thermal_terms_by_ωB97M-V_kJ_per_mol": -140.8, "centre": "Zn6", "centre's_charge": 1.56, "centre's_neighbours": [{"atoms": "Zn6–O5", "group": "OH(Ga), which leaves", "length_ang": 6.213, "bond_order": 0, "charge": -0.93, "hydrogen_bonds_accepted": 0}, {"atoms": "Zn6–O9", "group": "OH₂", "length_ang": 2.206, "bond_order": 0.09, "charge": -0.8, "hydrogen_bonds_accepted": 0}, {"atoms": "Zn6–O12", "group": "O(C)", "length_ang": 2.087, "bond_order": 0.12, "charge": -0.76, "hydrogen_bonds_accepted": 0}, {"atoms": "Zn6–O14", "group": "O(C)", "length_ang": 2.105, "bond_order": 0.1, "charge": -0.69, "hydrogen_bonds_accepted": 1}, {"atoms": "Zn6–O16", "group": "OH₂", "length_ang": 2.09, "bond_order": 0.13, "charge": -0.85, "hydrogen_bonds_accepted": 0}, {"atoms": "Zn6–O17", "group": "OH₂", "length_ang": 2.13, "bond_order": 0.11, "charge": -0.83, "hydrogen_bonds_accepted": 0}, {"atoms": "Zn6–O18", "group": "OH₂", "length_ang": 2.143, "bond_order": 0.11, "charge": -0.82, "hydrogen_bonds_accepted": 0}]}], "barrier": {"at_25_C_kJ_per_mol": {"ωB97M-V": 30.9, "PBE0-D3(BJ)": 27.0, "r²SCAN-D4": 30.5, "LC-ωPBE-D3(BJ)": 30.5, "ωB97M-V in C-PCM": 42.3}, "range_over_the_methods_kJ_per_mol": 15.3, "that_range_as_percent_of_ωB97M-V's_barrier": 50, "by_ωB97M-V_it_runs": "from the reactants' complex to saddle 1", "its_parts_by_ωB97M-V_kJ_per_mol": {"energy_in_a_vacuum": 22.5, "the_continuum": -7.1, "zero_point_energy": 8.6, "thermal_enthalpy": -6.1, "minus_T_times_entropy": 13.0}, "the_same_rise_by_the_structures'_B3LYP-D4_kJ_per_mol": 26.3}, "rates": [{"celsius": 25, "barrier_by_ωB97M-V_kJ_per_mol": 30.9, "log10_of_the_rate_per_second_with_1_mol_per_L_of_etchant": {"ωB97M-V": 7.4, "PBE0-D3(BJ)": 8.1, "r²SCAN-D4": 7.5, "LC-ωPBE-D3(BJ)": 7.4, "ωB97M-V in C-PCM": 5.4}}, {"celsius": 80, "barrier_by_ωB97M-V_kJ_per_mol": 32.7, "log10_of_the_rate_per_second_with_1_mol_per_L_of_etchant": {"ωB97M-V": 8.0, "PBE0-D3(BJ)": 8.6, "r²SCAN-D4": 8.1, "LC-ωPBE-D3(BJ)": 8.1, "ωB97M-V in C-PCM": 6.3}}], "other_minima": [{"point": "intermediate 3", "what": "an intermediate with the bond whole, and a new group other than water on the metal", "molecules": "GaZnC₂H₁₁O₁₁ + 3 H₂O", "free_energy_at_25_C_kJ_per_mol": {"ωB97M-V": -64.2, "PBE0-D3(BJ)": -60.3, "r²SCAN-D4": -69.2, "LC-ωPBE-D3(BJ)": -57.9, "ωB97M-V in C-PCM": -67.1}, "energy_without_thermal_terms_by_ωB97M-V_kJ_per_mol": -131.8, "centre": "Zn6", "centre's_charge": 1.57, "centre's_neighbours": [{"atoms": "Zn6–O5", "group": "OH(Ga), which leaves", "length_ang": 2.05, "bond_order": 0.14, "charge": -0.95, "hydrogen_bonds_accepted": 0}, {"atoms": "Zn6–O7", "group": "OH₂", "length_ang": 2.192, "bond_order": 0.09, "charge": -0.8, "hydrogen_bonds_accepted": 0, "angle_from_the_leaving_atom": 87}, {"atoms": "Zn6–O8", "group": "OH₂", "length_ang": 2.099, "bond_order": 0.12, "charge": -0.84, "hydrogen_bonds_accepted": 0, "angle_from_the_leaving_atom": 101}, {"atoms": "Zn6–O9", "group": "OH₂", "length_ang": 2.113, "bond_order": 0.12, "charge": -0.84, "hydrogen_bonds_accepted": 0, "angle_from_the_leaving_atom": 93}, {"atoms": "Zn6–O10", "group": "O(C)", "length_ang": 2.074, "bond_order": 0.13, "charge": -0.75, "hydrogen_bonds_accepted": 0, "angle_from_the_leaving_atom": 162}, {"atoms": "Zn6–O14", "group": "OH(C)", "length_ang": 2.254, "bond_order": 0.07, "charge": -0.58, "hydrogen_bonds_accepted": 0, "angle_from_the_leaving_atom": 88}]}], "ways_into_side_wells": [{"from": "intermediate 2", "to": "intermediate 3", "point": "saddle 4", "what": "Between the two ends of its descents, H29 moves from O17 to O14.", "unstable_mode_per_cm": "568i", "that_mode_mostly_changes": ["O17–H29", "O14–H29"], "free_energy_at_25_C_kJ_per_mol": {"ωB97M-V": -66.1, "PBE0-D3(BJ)": -65.1, "r²SCAN-D4": -75.6, "LC-ωPBE-D3(BJ)": -62.1, "ωB97M-V in C-PCM": -64.9}, "energy_without_thermal_terms_by_ωB97M-V_kJ_per_mol": -126.5, "note": "By ωB97M-V, with the thermal terms, it lies under a neighbouring minimum, and so is no barrier from that side.", "centre": "Zn6", "centre's_charge": 1.57, "centre's_neighbours": [{"atoms": "Zn6–O5", "group": "OH(Ga), which leaves", "length_ang": 2.057, "bond_order": 0.13, "charge": -0.94, "hydrogen_bonds_accepted": 0}, {"atoms": "Zn6–O7", "group": "OH₂", "length_ang": 2.103, "bond_order": 0.12, "charge": -0.83, "hydrogen_bonds_accepted": 0, "angle_from_the_leaving_atom": 96}, {"atoms": "Zn6–O8", "group": "OH₂", "length_ang": 2.213, "bond_order": 0.09, "charge": -0.8, "hydrogen_bonds_accepted": 0, "angle_from_the_leaving_atom": 88}, {"atoms": "Zn6–O9", "group": "OH₂", "length_ang": 2.131, "bond_order": 0.11, "charge": -0.84, "hydrogen_bonds_accepted": 0, "angle_from_the_leaving_atom": 92}, {"atoms": "Zn6–O12", "group": "O(C)", "length_ang": 2.084, "bond_order": 0.13, "charge": -0.76, "hydrogen_bonds_accepted": 0, "angle_from_the_leaving_atom": 167}, {"atoms": "Zn6–O14", "group": "OH(C)", "length_ang": 2.175, "bond_order": 0.08, "charge": -0.63, "hydrogen_bonds_accepted": 0, "angle_from_the_leaving_atom": 91}], "other_changing_bonds": [{"atoms": "O14–H29", "length_ang": 1.202, "bond_order": 0.42}, {"atoms": "O17–H29", "length_ang": 1.211, "bond_order": 0.41}], "other_imaginary_modes_counted_as_real_per_cm": ["108i"]}], "net_reaction": {"about": "That bond's reaction with the neutral reagent, between separate molecules in the continuum with no explicit water, each at 1 mol/L but for water, which is pure. The form of [OH][Zn](<-[OH2])(<-[OH2])[O][Ga]([OH])([OH])<-[OH2] that is used has OH(Ga) and OH(Ga)(Zn) in place of the named form's O(Ga)(Zn) and OH₂(Ga), since none was found that is clearly lower by ωB97M-V. The form of O=C(O)C(=O)[O][Zn]([OH])(<-[OH2])<-[OH2] that is used has O(C) and OH₂(Zn) in place of the named form's OH(C) and OH(Zn), since none was found that is clearly lower by ωB97M-V. Against eight measured equilibria, ωB97M-V's net reactions are 28 kJ/mol (109%) too favourable for the four in which HF replaces a borate's OH, and 6 (47%) off on average for the rest.", "smiles": "O=C(O)C(=O)O + [OH][Zn](<-[OH2])(<-[OH2])[O][Ga]([OH])([OH])<-[OH2] >> O=C(O)C(=O)[O][Zn]([OH])(<-[OH2])<-[OH2] + [OH][Ga]([OH])([OH])<-[OH2]", "free_energy_at_25_C_kJ_per_mol": {"ωB97M-V": -6.5, "PBE0-D3(BJ)": -6.7, "r²SCAN-D4": -1.4, "LC-ωPBE-D3(BJ)": -7.9, "CCSD(T)": -5.3, "ωB97M-V in C-PCM": 27.7}, "energy_without_thermal_terms_by_ωB97M-V_kJ_per_mol": 8.4}, "other_saddles_or_held_points": {"about": "These are the structures' own B3LYP-D4 energies, with no thermal terms, above the reactants' complex. None is on the paths above.", "list": [{"between": ["intermediate 3", "intermediate 1"], "is_a_saddle": true, "energy_kJ_per_mol": 8.5, "changing_bonds_ang": ["Zn–O 2.88"]}, {"between": ["the products' complex", "intermediate 1"], "is_a_saddle": true, "energy_kJ_per_mol": 18.5, "changing_bonds_ang": ["O–Zn 2.87"]}, {"between": ["the products' complex", "intermediate 3"], "is_a_saddle": true, "energy_kJ_per_mol": 24.3, "changing_bonds_ang": ["O–Zn 2.77"]}, {"between": ["the reactants' complex", "intermediate 3"], "is_a_saddle": true, "energy_kJ_per_mol": 30.7, "changing_bonds_ang": ["Zn–O 2.84", "Zn–O 2.25"]}]}, "starts_in_the_search": 7287, "doubts": ["Some of these results are doubtful; see the notes after them."], "series": ["Zn(OH)(H₂O)₂ bound to a metal through O, in which what changes is the group that leaves", "Zn(OH)(H₂O)₂–OGa(OH)₂(H₂O) with each etchant"], "structures_ang": {"the separate cluster": ["O -1.766 -0.683 -3.042", "Zn -0.853 -0.131 -1.487", "O -1.655 1.372 -0.321", "O 0.998 0.694 -1.856", "O -0.300 -1.306 0.049", "Ga 0.773 -0.483 1.394", "O -0.470 0.799 1.933", "O 1.454 -1.656 2.628", "O 2.139 0.405 0.481", "H -2.630 -1.054 -2.815", "H -1.282 1.260 0.613", "H -2.621 1.342 -0.241", "H 1.544 0.648 -1.005", "H 0.982 1.625 -2.127", "H -0.065 1.530 2.424", "H 0.753 -2.093 3.135", "H 0.032 -2.173 -0.229", "H 2.968 -0.097 0.465"], "the reactants' complex": ["O 1.979 0.852 -1.793", "Ga 1.666 -0.858 -1.094", "O 2.294 -2.274 -2.087", "O 2.578 -0.995 0.536", "O -0.194 -0.870 -0.862", "Zn -1.398 0.790 -0.483", "O -2.674 0.166 -2.147", "O -2.635 -0.298 0.880", "O -0.294 1.440 1.181", "O 0.226 -0.687 2.804", "C 0.023 -1.834 2.347", "O -0.931 -2.209 1.614", "C 1.047 -2.923 2.722", "O 2.219 -2.864 2.144", "O 0.758 -3.796 3.532", "O -2.829 2.415 -0.281", "O -0.351 2.044 -1.831", "O 2.183 2.323 0.481", "H 2.649 0.880 -2.491", "H 1.767 -2.415 -2.887", "H 2.578 -0.154 1.018", "H 2.337 -2.059 1.466", "H -2.565 -0.778 -2.348", "H -2.074 -1.047 1.234", "H -3.392 -0.718 0.442", "H 0.604 1.793 0.951", "H -0.136 0.683 1.800", "H -3.624 0.285 -1.989", "H 2.226 1.888 -0.408", "H -3.152 2.520 0.629", "H -2.452 3.279 -0.516", "H -0.767 2.037 -2.707", "H 0.565 1.656 -1.955", "H 2.216 3.275 0.308", "H -0.445 -1.550 -0.210"], "saddle 1": ["O 3.863 1.442 -2.138", "Ga 2.628 0.750 -0.982", "O 2.823 0.921 0.844", "O 2.640 -1.140 -1.409", "O 0.874 1.350 -1.246", "Zn -0.801 0.789 -0.220", "O 0.267 0.816 1.558", "O -2.321 -0.219 0.849", "O -1.809 2.610 -0.149", "O 1.864 -2.422 0.661", "C 0.609 -2.352 0.793", "O -0.221 -2.140 -0.128", "C 0.033 -2.506 2.222", "O -0.648 -1.519 2.649", "O 0.267 -3.563 2.839", "O -1.574 0.087 -2.038", "O -3.511 2.059 1.901", "O 0.361 -1.724 -2.647", "H 3.992 2.392 -1.999", "H 3.469 0.303 1.218", "H 1.928 -1.355 -2.076", "H 2.375 -1.708 -0.586", "H 1.256 0.804 1.423", "H -1.858 -0.778 1.519", "H -2.834 0.452 1.353", "H -2.451 2.604 0.603", "H -1.237 3.382 -0.015", "H 0.029 0.012 2.082", "H 0.148 -2.041 -1.718", "H -2.408 -0.398 -1.930", "H -0.938 -0.559 -2.439", "H -3.267 2.350 2.794", "H -4.463 2.230 1.825", "H 0.235 -2.482 -3.239", "H 0.681 1.551 -2.174"], "intermediate 1": ["O 3.422 0.967 -1.711", "Ga 2.039 0.155 -0.799", "O 2.427 -0.295 0.964", "O 1.471 -1.274 -1.871", "O 0.568 1.318 -0.567", "Zn -1.069 0.650 0.607", "O -1.629 2.631 1.171", "O -2.645 -0.111 1.852", "O -2.314 0.656 -1.118", "O -1.541 -2.547 1.724", "C -0.765 -2.387 0.762", "O -0.545 -1.327 0.120", "C 0.033 -3.640 0.280", "O -0.148 -4.730 0.796", "O 0.892 -3.469 -0.693", "O -0.883 -0.532 -3.050", "O 0.828 3.706 0.731", "O 0.305 0.594 2.260", "H 3.907 1.588 -1.148", "H 2.593 -1.243 1.072", "H 2.138 -1.526 -2.528", "H 1.006 -2.518 -1.072", "H -2.288 3.033 0.584", "H -2.361 -1.058 1.969", "H -2.657 0.280 2.739", "H -2.543 1.545 -1.432", "H -1.817 0.221 -1.869", "H -0.814 3.192 1.087", "H 0.010 -0.022 2.947", "H -1.307 -1.334 -3.390", "H -0.031 -0.839 -2.645", "H 1.397 3.635 1.513", "H 0.938 2.847 0.252", "H 1.152 0.204 1.886", "H 0.233 1.630 -1.422"], "saddle 2": ["O -0.138 0.878 3.658", "Ga -0.331 0.822 1.844", "O -0.364 2.403 0.874", "O -1.982 -0.143 1.576", "O 0.906 -0.161 0.865", "Zn 0.984 -0.375 -1.134", "O -0.372 1.258 -1.525", "O 2.483 0.933 -1.691", "O 2.415 -1.981 -0.908", "O 0.159 -1.468 -2.603", "C -1.048 -1.899 -2.643", "O -1.520 -2.598 -3.551", "C -1.947 -1.478 -1.458", "O -1.548 -1.832 -0.311", "O -2.955 -0.782 -1.722", "O 2.122 -2.465 1.780", "O -3.843 0.985 0.145", "O 2.066 3.091 -0.179", "H 0.602 1.446 3.922", "H -0.988 3.071 1.193", "H -1.266 1.037 -1.829", "H -2.735 0.399 1.176", "H -0.494 1.815 -0.709", "H 2.399 1.763 -1.134", "H 3.372 0.583 -1.520", "H 2.409 -2.321 0.018", "H 2.176 -2.735 -1.469", "H 2.719 3.190 0.531", "H -1.846 -0.880 0.878", "H 1.582 -3.210 2.088", "H 2.881 -2.428 2.383", "H -3.628 0.323 -0.564", "H 1.278 -0.940 1.332", "H -4.755 0.794 0.411", "H 1.208 2.905 0.280"], "intermediate 2": ["O -0.455 -0.804 -2.991", "Ga -1.204 0.413 -1.829", "O 0.007 1.923 -1.669", "O -2.870 1.007 -2.277", "O -1.016 -0.352 -0.123", "Zn 0.897 -0.959 0.551", "O 0.617 0.063 2.461", "O 0.170 -2.735 1.469", "O 1.130 -2.107 -1.281", "O 4.943 -0.422 0.854", "C 3.719 -0.412 0.659", "O 2.892 -1.296 1.054", "C 3.101 0.788 -0.151", "O 1.828 0.741 -0.285", "O 3.840 1.672 -0.595", "O -1.521 1.588 1.683", "O -1.138 3.642 -0.077", "O -2.358 -2.719 0.409", "H -0.137 -0.412 -3.819", "H -0.392 2.661 -1.098", "H 1.406 0.575 2.695", "H -3.200 1.652 -1.632", "H -0.114 0.720 2.379", "H 0.144 -2.663 2.437", "H -0.766 -2.880 1.189", "H 0.634 -1.667 -2.027", "H 2.060 -2.128 -1.557", "H -3.150 -2.746 0.969", "H 0.833 1.605 -1.177", "H -1.503 0.862 1.006", "H -2.368 1.506 2.147", "H -1.312 3.005 0.661", "H -1.618 -1.120 0.005", "H -0.550 4.319 0.293", "H -2.547 -3.317 -0.333"], "saddle 3": ["O -0.222 -0.497 -2.741", "Ga -1.068 1.002 -2.040", "O 0.280 2.426 -1.899", "O -2.402 1.606 -3.132", "O -1.331 0.705 -0.247", "Zn 1.065 -0.040 0.878", "O -0.024 1.469 1.906", "O 1.270 -1.362 -0.726", "O 0.067 -1.537 1.921", "O 4.866 1.073 1.672", "C 3.711 0.872 1.280", "O 2.896 0.014 1.764", "C 3.165 1.735 0.082", "O 1.964 1.450 -0.274", "O 3.881 2.597 -0.429", "O -1.542 -2.804 -2.167", "O -2.082 -1.932 0.334", "O -0.844 -0.065 4.083", "H 0.130 -0.385 -3.637", "H 1.060 2.136 -1.300", "H -0.749 1.439 1.232", "H -2.895 2.336 -2.729", "H -0.401 1.090 2.731", "H 0.923 -2.246 -0.528", "H 0.784 -1.064 -1.548", "H -0.281 -1.171 2.767", "H -0.735 -1.786 1.391", "H -1.770 -0.124 4.366", "H 0.649 2.749 -2.738", "H -1.098 -1.977 -2.486", "H -2.324 -2.909 -2.730", "H -2.927 -2.272 0.664", "H -1.739 -0.167 -0.058", "H -1.947 -2.336 -0.565", "H -0.327 -0.025 4.904"], "the products' complex": ["O -2.225 -0.225 -1.722", "Ga -1.045 0.954 -2.522", "O -0.657 2.281 -1.155", "O 0.484 -0.063 -2.758", "O -1.637 2.004 -3.903", "Zn 0.470 -0.860 1.193", "O -2.355 -3.251 1.716", "O 1.232 4.027 -1.619", "O -0.062 -0.152 3.213", "O 4.207 0.755 1.613", "C 3.029 0.436 1.404", "O 2.474 -0.659 1.740", "C 2.100 1.457 0.653", "O 0.875 1.107 0.561", "O 2.591 2.505 0.207", "O -1.579 -0.727 0.803", "O 0.955 -1.661 -0.721", "O 0.344 -2.855 1.963", "H -3.140 0.090 -1.760", "H -0.110 1.850 -0.417", "H -2.688 -3.907 1.084", "H 1.253 0.469 -3.013", "H 0.455 -2.466 -0.924", "H 1.087 4.921 -1.272", "H 1.765 3.557 -0.926", "H -2.901 -3.360 2.511", "H 0.627 -0.368 3.861", "H 0.860 -3.497 1.450", "H -0.062 3.039 -1.451", "H -0.872 -0.557 3.563", "H -2.018 -1.567 1.059", "H -1.830 -0.554 -0.152", "H -1.824 1.480 -4.696", "H 0.791 -1.041 -1.497", "H -0.594 -3.160 1.913"], "intermediate 3": ["O -2.040 0.525 1.791", "Ga -0.244 0.949 2.120", "O 0.162 1.081 3.911", "O 0.288 2.484 1.199", "O 0.782 -0.322 1.192", "Zn 1.042 -0.473 -0.836", "O 2.141 -2.329 -0.443", "O 2.851 0.563 -1.079", "O -0.009 1.317 -1.228", "O 0.863 -1.104 -2.804", "C -0.139 -1.778 -3.198", "O -0.361 -2.174 -4.348", "C -1.195 -2.134 -2.102", "O -0.819 -1.744 -0.906", "O -2.237 -2.708 -2.354", "O -2.666 0.906 -0.842", "O -2.337 -1.996 1.057", "O 2.907 2.582 0.647", "H -2.643 0.878 2.463", "H -0.321 0.423 4.433", "H 2.493 -2.729 -1.254", "H -0.185 3.288 1.457", "H 2.907 -2.229 0.145", "H 2.931 1.337 -0.447", "H 3.629 0.007 -0.919", "H 0.123 1.923 -0.455", "H -0.988 1.156 -1.223", "H 3.114 3.433 0.233", "H -1.512 -1.904 -0.122", "H -2.535 0.826 0.138", "H -3.184 1.714 -0.965", "H -3.261 -2.152 0.808", "H 0.804 -1.188 1.623", "H -2.303 -1.059 1.416", "H 1.943 2.633 0.892"], "saddle 4": ["O -2.007 0.464 1.763", "Ga -0.235 0.997 2.101", "O 0.127 1.196 3.894", "O 0.223 2.528 1.140", "O 0.853 -0.241 1.207", "Zn 1.060 -0.506 -0.823", "O 2.908 0.483 -0.996", "O 2.210 -2.348 -0.394", "O -0.022 1.277 -1.257", "O -0.214 -2.265 -4.330", "C -0.007 -1.836 -3.187", "O 0.963 -1.104 -2.817", "C -1.035 -2.221 -2.069", "O -0.698 -1.785 -0.891", "O -2.042 -2.868 -2.320", "O -2.686 0.847 -0.872", "O -2.160 -1.985 1.013", "O 2.849 2.630 0.580", "H -2.632 0.753 2.446", "H -0.321 0.519 4.423", "H 3.105 0.752 -1.906", "H -0.279 3.321 1.382", "H 2.928 1.322 -0.450", "H 2.886 -2.234 0.294", "H 1.642 -3.066 -0.073", "H 0.091 1.904 -0.499", "H -0.998 1.101 -1.259", "H 3.053 3.461 0.125", "H -1.464 -1.933 0.024", "H -2.546 0.777 0.105", "H -3.206 1.654 -0.998", "H -3.071 -2.188 0.744", "H 1.004 -1.060 1.699", "H -2.164 -1.030 1.383", "H 1.884 2.688 0.816"]}, "notes_on_the_results": {"doubts": ["For saddle 4: a further imaginary mode of 108i cm⁻¹ remained, though it was pushed along that mode and relaxed again."]}, "run_times": ["search by a learned potential (OrbMol-v2) plus a model of solvation (35 atoms): 786 s on 32 vCPUs (AMD EPYC).", "convergence of saddles, with the descents to their ends, by B3LYP-D4 in C-PCM water, in PySCF, 13 runs (35 atoms): 244 to 3,043 s each on 16 vCPUs (AMD EPYC, Intel Xeon).", "relaxation of the lowest candidates by B3LYP-D4 in C-PCM water, in PySCF, 12 runs (35 atoms): 297 to 1,442 s each on 16 vCPUs (AMD EPYC, Intel Xeon).", "search by a learned potential (OrbMol-v2) plus a model of solvation, 10 runs (16 to 35 atoms): 75 to 2,604 s each on 16 vCPUs (AMD EPYC, Intel Xeon).", "vibrations by B3LYP-D4 in C-PCM water, in PySCF, 22 runs (35 atoms): 898 to 1,976 s each on 32 vCPUs (AMD EPYC, Intel Xeon).", "def2-TZVPD single points in PySCF, in four functionals in SMD water, and in ωB97M-V also in C-PCM and a vacuum, 21 runs (35 atoms): 902 to 1,312 s each on 16 vCPUs (AMD EPYC, Intel Xeon).", "relaxation of the lowest candidates by B3LYP-D4 in C-PCM water, in PySCF, 3 runs (16 to 18 atoms): 276 to 400 s each on 8 vCPUs (AMD EPYC).", "vibrations by B3LYP-D4 in C-PCM water, in PySCF, 5 runs (16 to 18 atoms): 163 to 367 s each on 16 vCPUs (AMD EPYC, Intel Xeon).", "relaxation of the lowest candidates by B3LYP-D4 in C-PCM water, in PySCF, 5 runs (8 to 17 atoms): 131 to 302 s each on 4 vCPUs (AMD EPYC).", "def2-TZVPD single points in PySCF, in four functionals in SMD water, and in ωB97M-V also in C-PCM and a vacuum, 7 runs (8 to 18 atoms): 79 to 402 s each on 4 vCPUs (AMD EPYC, Intel Xeon).", "search by a learned potential (OrbMol-v2) plus a model of solvation, 2 runs (8 to 10 atoms): 61 to 220 s each on 4 vCPUs (AMD EPYC).", "vibrations by B3LYP-D4 in C-PCM water, in PySCF, 2 runs (8 to 10 atoms): 72 to 166 s each on 4 vCPUs (AMD EPYC)."]}